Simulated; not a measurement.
{"formula": "LuFe2Si2", "space_group": "I4/mmm", "property": "magnetic ground state among collinear orders", "method": {"name": "r²SCAN", "program": "dft", "known_error": "On metals of V to Ni other than oxides and halides in our tests, it told rightly whether a magnet has a net moment or is an antiferromagnet in 82 of 96, made strong magnets' net moments 14% too large on average, and gave moments to 13 of 22 that have no magnetic order. Its competing phases and elements may have used one too. Put on one zero, their energies agreed within 0.13 meV per atom in nine of ten, but about one magnetic run in fifty ended in another state."}, "notes": ["The moments are spins alone, and a site's is that within a sphere whose radius is about 0.4 of its atom's shortest bond.", "The polarisation is averaged over about 0.1 eV.", "Moments that are too large can reverse the polarisation's sign, as they do in iron.", "In our tests r²SCAN made most magnetic metals' net moments too large, a few by over half. A weak moment can be several times too large, and even a large one may not be real."], "caution": "Some of these results are doubtful; see the notes after them.", "values": {"magnetic_order": "ferromagnetic", "kind_of_order_is_decided_in_this_method": true, "net_moment_μB_per_formula_unit": 4.94, "magnetisation_T": 0.77, "site_moments_μB": {"Fe": 2.55, "Si": -0.05}, "spin_polarisation_at_fermi_level_percent": 4, "list_of_orders": [{"order": "parallel spins", "energy_meV_per_magnetic_atom": 0}, {"order": "spins opposed in none of the Fe–Fe pairs at 2.68 Å and all at 5.21 Å", "energy_meV_per_magnetic_atom": 47}, {"order": "spins opposed in half of the Fe–Fe pairs at 2.68 Å and all at 5.21 Å", "energy_meV_per_magnetic_atom": 165}, {"order": "spins opposed in half of the Fe–Fe pairs at 2.68 Å and none at 5.21 Å", "energy_meV_per_magnetic_atom": 187}, {"order": "spins opposed in all of the Fe–Fe pairs at 2.68 Å and none at 5.21 Å", "energy_meV_per_magnetic_atom": 221}]}, "structure": {"cell": {"a": 3.788, "c": 10.427}, "sites": [["Lu", "2a", 0, 0, 0], ["Fe", "4d", 0, 0.5, 0.25], ["Si", "4e", 0, 0, 0.388]], "relaxed_in": "r²SCAN", "starting_structure": "a calculated one from the Materials Project"}, "ground_state": {"method": "r²SCAN", "program": "dft", "energy_above_hull_meV_per_atom": 0}, "notes_on_the_results": {"notes": ["By their coarse meshes of k-points, the list's energies can be several meV off.", "Learned potentials relaxed some other structures of this formula and put them higher, and DFT didn't calculate them, so one may still be lower.", "This is the lowest state found from 20 collinear starts. The list's distances and energies, per Fe, are from rougher runs with fewer k-points, on one structure close to the final one. With the two compared states relaxed and with the full k-points, the best other state lies 44 meV per Fe higher. The list leaves out further states, from +287 up."]}}